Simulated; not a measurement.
{"material": "amorphous SiO₂/largely crystalline HfO₂ with an oxide layer of 75% Ta and 25% Dy", "family": "dipole layers between amorphous silica and largely crystalline hafnia", "design": {"dopant": "Dy", "codopant": "Ta", "share": 75}, "added_cations_1e14_per_cm2": {"Dy": 1.81, "Ta": 5.44}, "method": "Learned potentials made this structure. NEP89 quenched the two films, and PET-MAD relaxed them, and then, with every mass set to 25 u, melted the middle of the stack at 5000 K, held it at 3200 K for 4.5 ps, cooled it to 1400 K in 9 ps and then to 100 K, and relaxed it. r²SCAN in our DFT code at 500 eV (PAW, Γ point, dipole correction) then relaxed it for up to 12 steps, towards 0.12 eV/Å. Atoms tagged 0 stayed where the potentials put them, and those tagged 2 moved as one body. The undoped stacks' and crystalline oxides' values were calculated beforehand in our DFT code, with the same PAW files. A threshold shift is the vacuum step of a blank, which is the same stack with a layer of HfO₂, less this stack's. The learned potential is poor for open 4f shells, so it melted Y in place of Dy, and only the DFT relaxation tells the two apart. There Dy is trivalent, with its 4f electrons held in the core, so their levels are left out of the gap.", "check_against_measurements": "This method missed its check: for six elements, differences between mean shifts were 0.32 V off, where 0.25 was allowed and predicting no change gives 0.44. That supports a large change's direction, and not its size. The other quantities are unchecked. Measured with Dy alone, in other stacks: about −0.25 V from a 1 nm cap, of which an unknown share reached the interface (Van Elshocht et al., Journal of Vacuum Science and Technology B 27, 209, 2009).", "limits": "There is no silicon channel, gate metal or fixed charge, and the layer was put at the interface by hand. The potentials have no explicit long-range electrostatics. PET-MAD's energies favour large dipoles more than r²SCAN's do, so it probably exaggerates differences between layers. The slab's free faces can set its gap. The melt's height is fixed by an assumed volume for each oxide, which the added thickness mostly repeats.", "note": "This is one small glass. Its step scatters from glass to glass by 0.6 to 1.2 V, depending on the layer, so only the mean of many is a prediction. A state's shares are as our DFT code divides it among the atoms, and another division would give other shares.", "caution": "Some of these results are doubtful; see the notes after them.", "zero_of_the_shifts": "The blank only adds HfO₂ to HfO₂, which should shift nothing, yet its vacuum step lies 0.26 ± 0.05 V from that of the stack with no layer, for an unknown cause. So the zero of these shifts is unsure by about that much, and those from the blank were mostly more negative than the measured ones. This layer's mean shift is negative from the blank and positive from the stack with no layer, so the calculation doesn't show which way it moves a threshold.", "threshold_shift_of_all_cells_V": {"mean": -0.129, "standard_error": 0.079, "cells": 127, "mean_from_the_stack_with_no_layer": 0.136}, "r2SCAN": {"vacuum_step_hafnia_less_silica_eV": -0.554, "slab_gap_eV": 3.733, "highest_filled_state_shares": {"O": 0.94, "Si": 0.0, "Hf": 0.06, "Ta": 0.0, "Dy": 0.0}, "lowest_empty_state_shares": {"O": 0.36, "Si": 0.01, "Hf": 0.09, "Ta": 0.53, "Dy": 0.01}, "threshold_shift_V": -1.121, "largest_force_left_eV_per_angstrom": 0.111, "dopants": {"Dy": {"effective_coordination_number": 5.37, "oxygen_bond_angstrom": 2.26, "share_of_its_oxygens_on_Si": 0.62, "share_of_its_oxygens_on_Hf": 0.38}, "Ta": {"effective_coordination_number": 4.92, "oxygen_bond_angstrom": 1.935, "share_of_its_oxygens_on_Si": 0.36, "share_of_its_oxygens_on_Hf": 0.57}}, "Si_O_Si_bridges": 41, "oxygens_on_one_Si": 14, "O_O_bonds": 0}, "structure_from_the_learned_potentials": {"cell_angstrom": [10.5, 10.5, 30.0], "elements": "O O O Si O O O Si Si Si O O O O Si O O O O O O O O O O Si Si O O O Si Si O Si O O Si O O O Si Si Si O Si O O Si O O O O O O O O Si O Si O O Si Si O Si O Si Si O Si O O O Hf O O Hf O O Hf O O O Hf O O Hf Hf Hf O O Hf Hf O O O Hf Hf O O O O O O O Hf O Hf Hf Hf O O O O O O O Hf O O Hf O O Hf O Hf O O O Hf Hf O Hf O O O O O O O O Hf Hf O O Ta O Ta Ta O Ta O O Ta O O Dy O O O O O O Dy O Ta O O O O", "tags": "10011101101011011000001010011010111000100000101001110010001011000011011122122111111212222111221121222212211112121222111122112111111121211222212111111111111111111111111111", "positions_angstrom": [[9.014, 10.474, 14.033], [8.244, 7.063, 5.283], [1.873, 1.411, 7.102], [2.174, 4.392, 10.643], [4.482, 6.148, 13.268], [2.119, 5.995, 10.291], [1.326, 9.439, 7.371], [7.112, 6.45, 11.036], [10.368, 2.947, 9.594], [7.905, 9.722, 8.578], [7.444, 2.594, 12.438], [9.821, 8.393, 6.561], [8.136, 7.189, 12.091], [4.575, 9.889, 11.247], [4.308, 3.884, 6.491], [2.297, 0.929, 11.746], [5.921, 3.001, 10.208], [9.495, 9.501, 8.908], [7.973, 9.884, 5.368], [5.726, 4.216, 5.768], [7.394, 2.097, 5.635], [3.8, 10.243, 7.596], [9.051, 2.269, 15.318], [7.485, 3.846, 7.685], [7.596, 6.034, 9.52], [7.238, 3.66, 6.072], [0.405, 1.994, 6.851], [1.354, 3.581, 9.514], [6.61, 5.072, 11.691], [1.698, 5.361, 7.838], [5.295, 10.107, 15.834], [2.68, 9.256, 8.219], [3.726, 4.036, 10.584], [2.945, 10.024, 11.221], [10.438, 1.965, 10.882], [7.784, 0.582, 7.698], [1.443, 4.853, 6.308], [3.001, 4.612, 5.797], [5.096, 3.348, 12.918], [8.394, 4.509, 5.293], [8.338, 4.94, 8.542], [3.43, 1.327, 7.492], [1.965, 6.646, 8.777], [0.536, 7.417, 8.834], [6.067, 9.22, 11.074], [4.382, 4.26, 8.095], [9.256, 4.116, 9.619], [0.031, 8.687, 7.964], [7.431, 8.528, 7.54], [2.393, 9.712, 9.747], [5.016, 9.71, 14.316], [6.949, 9.518, 12.417], [0.649, 3.451, 6.215], [0.347, 5.81, 5.504], [6.919, 9.829, 9.839], [4.195, 2.248, 6.404], [9.213, 5.822, 5.819], [9.158, 5.789, 7.446], [6.318, 3.473, 11.744], [9.852, 1.128, 5.971], [2.431, 8.722, 12.147], [1.11, 2.067, 12.015], [8.248, 0.815, 6.144], [3.086, 7.684, 8.159], [8.273, 8.459, 6.124], [10.147, 2.132, 8.247], [1.218, 8.502, 13.279], [4.526, 3.284, 9.414], [3.798, 1.894, 8.964], [10.002, 1.159, 14.584], [10.255, 8.595, 12.715], [5.933, 7.605, 10.879], [9.242, 1.001, 22.441], [5.318, 9.838, 23.142], [0.246, 4.127, 18.281], [4.044, 2.695, 24.34], [5.517, 6.158, 22.829], [10.227, 9.965, 20.431], [9.56, 7.839, 22.01], [1.346, 5.743, 19.204], [6.161, 6.644, 17.904], [8.921, 3.659, 22.098], [1.83, 9.508, 14.368], [2.937, 7.721, 24.086], [4.055, 8.691, 18.71], [1.15, 4.371, 22.646], [5.411, 2.625, 22.799], [7.871, 0.958, 23.977], [0.48, 6.367, 22.629], [0.553, 0.726, 15.725], [6.597, 0.587, 15.857], [6.209, 4.725, 16.922], [2.697, 4.374, 23.949], [3.498, 9.676, 24.534], [7.377, 1.193, 19.772], [7.324, 6.767, 21.774], [0.079, 2.569, 22.906], [8.736, 2.608, 20.305], [6.117, 8.107, 23.631], [6.966, 5.946, 24.327], [3.904, 4.278, 22.304], [6.432, 4.344, 22.422], [7.344, 3.003, 17.01], [8.831, 9.479, 23.94], [1.243, 8.316, 23.176], [5.158, 0.801, 20.103], [0.224, 2.334, 20.664], [7.63, 0.998, 17.733], [8.446, 6.134, 20.252], [8.092, 7.58, 23.501], [6.496, 4.598, 14.867], [9.24, 2.628, 24.459], [2.718, 4.412, 14.696], [1.566, 2.704, 24.511], [1.668, 6.13, 24.39], [1.221, 0.712, 22.971], [2.321, 3.942, 19.714], [10.38, 9.056, 18.725], [8.866, 7.436, 18.767], [5.056, 9.506, 20.966], [10.329, 9.808, 22.378], [3.971, 7.748, 22.428], [2.298, 2.593, 17.119], [4.186, 4.389, 20.219], [6.255, 0.015, 24.717], [7.723, 7.729, 17.025], [5.584, 0.955, 18.13], [3.503, 6.183, 18.783], [4.874, 3.792, 18.274], [3.661, 7.655, 20.438], [9.288, 3.81, 16.927], [10.349, 4.608, 15.338], [8.004, 4.272, 23.825], [4.857, 2.992, 15.793], [6.534, 0.897, 22.413], [2.204, 6.389, 21.079], [10.3, 5.703, 20.622], [6.765, 2.711, 24.307], [9.396, 6.004, 23.837], [3.921, 0.899, 22.464], [4.122, 5.986, 24.348], [1.272, 2.28, 18.913], [2.797, 1.094, 24.11], [5.256, 2.715, 20.724], [3.846, 0.313, 16.385], [4.31, 7.366, 17.438], [5.038, 6.186, 20.719], [1.392, 5.566, 15.283], [1.727, 9.887, 16.379], [1.26, 0.124, 18.143], [4.064, 2.159, 17.367], [9.421, 2.014, 18.283], [0.461, 8.628, 16.667], [8.419, 8.714, 13.322], [3.168, 8.248, 16.159], [8.424, 9.626, 17.598], [3.843, 8.044, 14.02], [8.028, 4.324, 19.529], [5.79, 8.721, 16.641], [8.077, 7.959, 14.987], [1.294, 7.802, 19.183], [1.645, 3.643, 12.015], [4.594, 5.877, 16.016], [6.919, 2.37, 14.526], [0.42, 1.791, 13.419], [4.623, 4.643, 14.274], [3.361, 1.516, 19.209], [1.53, 7.014, 13.944], [1.612, 6.001, 17.011], [8.171, 5.539, 16.868]]}, "structure_after_r2SCAN": {"cell_angstrom": [10.5, 10.5, 30.0], "elements": "O O O Si O O O Si Si Si O O O O Si O O O O O O O O O O Si Si O O O Si Si O Si O O Si O O O Si Si Si O Si O O Si O O O O O O O O Si O Si O O Si Si O Si O Si Si O Si O O O Hf O O Hf O O Hf O O O Hf O O Hf Hf Hf O O Hf Hf O O O Hf Hf O O O O O O O Hf O Hf Hf Hf O O O O O O O Hf O O Hf O O Hf O Hf O O O Hf Hf O Hf O O O O O O O O Hf Hf O O Ta O Ta Ta O Ta O O Ta O O Dy O O O O O O Dy O Ta O O O O", "tags": "10011101101011011000001010011010111000100000101001110010001011000011011122122111111212222111221121222212211112121222111122112111111121211222212111111111111111111111111111", "positions_angstrom": [[9.05, 10.451, 13.956], [8.244, 7.063, 5.283], [1.873, 1.411, 7.102], [2.182, 4.391, 10.629], [4.474, 6.071, 13.168], [2.13, 5.994, 10.283], [1.326, 9.439, 7.371], [7.098, 6.444, 11.002], [10.37, 2.95, 9.592], [7.905, 9.722, 8.578], [7.51, 2.587, 12.362], [9.821, 8.393, 6.561], [8.147, 7.182, 12.016], [4.582, 9.896, 11.211], [4.308, 3.884, 6.491], [2.317, 0.933, 11.727], [5.944, 3.0, 10.158], [9.495, 9.501, 8.908], [7.973, 9.884, 5.368], [5.726, 4.216, 5.768], [7.394, 2.097, 5.635], [3.8, 10.243, 7.596], [9.064, 2.211, 15.267], [7.485, 3.846, 7.685], [7.572, 6.037, 9.483], [7.238, 3.66, 6.072], [0.405, 1.994, 6.851], [1.354, 3.59, 9.498], [6.616, 5.06, 11.652], [1.698, 5.361, 7.838], [5.315, 10.037, 15.708], [2.68, 9.256, 8.219], [3.733, 4.034, 10.569], [2.955, 10.03, 11.199], [10.454, 1.965, 10.87], [7.784, 0.582, 7.698], [1.443, 4.853, 6.308], [3.001, 4.612, 5.797], [5.139, 3.276, 12.842], [8.394, 4.509, 5.293], [8.338, 4.94, 8.542], [3.43, 1.327, 7.492], [1.965, 6.646, 8.777], [0.536, 7.417, 8.834], [6.065, 9.213, 11.058], [4.382, 4.26, 8.095], [9.259, 4.122, 9.617], [0.031, 8.687, 7.964], [7.431, 8.528, 7.54], [2.382, 9.738, 9.73], [5.022, 9.625, 14.197], [6.966, 9.519, 12.378], [0.649, 3.451, 6.215], [0.347, 5.81, 5.504], [6.907, 9.821, 9.82], [4.195, 2.248, 6.404], [9.213, 5.822, 5.819], [9.158, 5.789, 7.446], [6.365, 3.454, 11.691], [9.852, 1.128, 5.971], [2.448, 8.697, 12.073], [1.129, 2.066, 11.998], [8.248, 0.815, 6.144], [3.086, 7.684, 8.159], [8.273, 8.459, 6.124], [10.147, 2.132, 8.247], [1.221, 8.46, 13.189], [4.534, 3.28, 9.407], [3.798, 1.894, 8.964], [10.032, 1.121, 14.538], [10.271, 8.578, 12.593], [5.912, 7.598, 10.864], [9.31, 0.918, 22.315], [5.386, 9.754, 23.016], [0.304, 4.044, 18.162], [4.112, 2.612, 24.214], [5.585, 6.075, 22.704], [10.304, 9.894, 20.308], [9.626, 7.76, 21.884], [1.388, 5.655, 19.078], [6.159, 6.591, 17.801], [8.981, 3.574, 21.965], [1.832, 9.466, 14.275], [3.006, 7.637, 23.96], [4.028, 8.632, 18.586], [1.218, 4.288, 22.521], [5.479, 2.541, 22.673], [7.94, 0.875, 23.852], [0.548, 6.284, 22.503], [0.567, 0.656, 15.672], [6.611, 0.524, 15.738], [6.229, 4.671, 16.822], [2.766, 4.29, 23.823], [3.566, 9.592, 24.409], [7.417, 1.089, 19.65], [7.393, 6.675, 21.653], [0.147, 2.486, 22.78], [8.793, 2.494, 20.191], [6.185, 8.023, 23.505], [7.034, 5.862, 24.201], [3.972, 4.195, 22.178], [6.5, 4.26, 22.296], [7.348, 2.945, 16.896], [8.9, 9.396, 23.814], [1.311, 8.232, 23.051], [5.215, 0.717, 19.993], [0.282, 2.253, 20.541], [7.658, 0.93, 17.609], [8.501, 6.031, 20.136], [8.161, 7.496, 23.375], [6.513, 4.547, 14.774], [9.308, 2.544, 24.333], [2.727, 4.332, 14.597], [1.635, 2.62, 24.386], [1.736, 6.046, 24.264], [1.29, 0.629, 22.845], [2.377, 3.866, 19.611], [10.378, 8.975, 18.604], [8.865, 7.364, 18.672], [5.14, 9.408, 20.833], [10.397, 9.725, 22.252], [4.039, 7.665, 22.302], [2.343, 2.505, 17.01], [4.245, 4.3, 20.101], [6.323, -0.068, 24.591], [7.73, 7.66, 16.929], [5.614, 0.88, 18.019], [3.544, 6.109, 18.672], [4.909, 3.714, 18.152], [3.741, 7.567, 20.328], [9.296, 3.758, 16.867], [10.342, 4.555, 15.269], [8.072, 4.188, 23.699], [4.883, 2.917, 15.672], [6.603, 0.813, 22.287], [2.258, 6.343, 20.954], [10.35, 5.612, 20.498], [6.833, 2.627, 24.182], [9.464, 5.921, 23.711], [3.989, 0.815, 22.338], [4.191, 5.903, 24.222], [1.356, 2.199, 18.818], [2.865, 1.011, 23.984], [5.321, 2.632, 20.599], [3.881, 0.248, 16.266], [4.32, 7.301, 17.329], [5.112, 6.088, 20.589], [1.391, 5.488, 15.163], [1.75, 9.803, 16.293], [1.309, 0.028, 18.052], [4.114, 2.08, 17.246], [9.423, 1.946, 18.173], [0.468, 8.551, 16.546], [8.448, 8.702, 13.252], [3.173, 8.181, 16.038], [8.442, 9.555, 17.49], [3.83, 7.968, 13.918], [8.112, 4.222, 19.375], [5.798, 8.651, 16.516], [8.1, 7.916, 14.892], [1.25, 7.68, 19.018], [1.653, 3.643, 11.994], [4.608, 5.803, 15.91], [6.946, 2.34, 14.445], [0.451, 1.79, 13.4], [4.625, 4.577, 14.189], [3.406, 1.448, 19.11], [1.519, 6.968, 13.838], [1.686, 5.909, 16.879], [8.182, 5.499, 16.775]]}, "notes_on_the_results": {"known_limit": "Where our DFT code holds a lanthanide's 4f shell in the core, it uses pslibrary's PAW files with an added f projector. That projector was set by agreement with VASP, so a repeat in VASP isn't wholly independent. "}, "run_times": ["melt and quench of 2 cells with the learned potential PET-MAD, 64 runs (170 atoms): 2,599 to 6,915 s each on 4 vCPUs (AMD EPYC, Intel Xeon).", "r²SCAN relaxation in our DFT code, 128 runs (170 atoms): 125 to 1,267 s each on 16 vCPUs (AMD EPYC, Intel Xeon).", "HSE06 single point in our DFT code, 4 runs (170 atoms): 543 to 1,200 s each on 16 vCPUs (AMD EPYC, Intel Xeon)."]}